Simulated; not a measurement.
{"formula": "RbLuS2", "space_group": "R-3m", "property": "phonon spectrum", "method": {"name": "harmonic phonons by finite displacements in r²SCAN+rVV10", "program": "The DFT code for the forces and phonopy 4.13 for the interpolation, with our own scripts for the force constants and sums", "known_error": "In our tests of r²SCAN on insulators without moments, the highest optical frequency at Γ, without any longitudinal shift, was typically 1.3% from the measured one (91 crystals) and the entropy at 298 K 1.2% (62), with nine in ten within about 6 and 4%, but one soft polar mode was 30% too low."}, "notes": ["The force constants are from frozen waves at 8 distinct wavevectors, on a superlattice that is at least 15 Å across.", "The LO–TO splitting is from Born charges and ε∞ found by perturbation theory with r²SCAN.", "The optical frequencies at Γ are without the shift of the longitudinal modes.", "The sums over the modes are given whether or not the crystal survives to each temperature, and leave out anharmonicity and thermal expansion.", "An instability between the calculated wavevectors could be missed, as could a weak one to a uniform strain.", "The Debye temperature is that of a Debye spectrum with the same mean frequency, and can lie far from the usual one, which rests on the sound waves.", "The dispersion's lines are in the reciprocal axes of the conventional cell, and run from Γ up to the wave that doubles the primitive cell. A point with * is interpolated, which is least sure for the lowest branches, and can make a real mode imaginary. At ζ = 0 the longitudinal modes have their shift for that direction.", "Wavevectors q are in the reciprocal axes of the conventional cell.", "The remaining notes are on the crystal's structure and ground state.", "The gap in r²SCAN+rVV10 is typically 20 to 30% too narrow, by our tests."], "structure": {"cell": {"a": 3.951, "c": 22.792}, "sites": [["Rb", "3a", 0, 0, 0], ["Lu", "3b", 0, 0, 0.5], ["S", "6c", 0, 0, 0.2302]], "relaxed_in": "r²SCAN+rVV10", "starting_structure": "a measured one from the Crystallography Open Database"}, "values": {"has_imaginary_modes": false, "highest_frequency_cm-1": 301, "optical_frequencies_at_gamma_cm-1": [75, 75, 128, 183, 183, 222, 222, 247, 290], "highest_longitudinal_frequency_at_gamma_cm-1": 301, "frequencies_at_zone_boundary_cm-1": {"q = (0, 0, 3/2)": [40, 40, 65, 65, 73, 116, 182, 182, 222, 222, 296, 296], "q = (0, 1/2, 1)": [66, 72, 83, 91, 97, 142, 213, 216, 226, 229, 257, 287], "q = (1/2, 0, 1/2)": [70, 80, 83, 94, 96, 134, 213, 216, 229, 234, 257, 286]}, "dispersion_cm-1": {"(ζ, 0, 0)": {"ζ = 0": [0, 0, 0, 75, 75, 128, 183, 222, 222, 247, 290, 292], "ζ = 3/8*": [68, 77, 77, 92, 100, 126, 206, 219, 220, 246, 258, 287], "ζ = 3/4": [50, 51, 78, 80, 101, 121, 198, 214, 221, 251, 265, 286], "ζ = 9/8*": [44, 49, 67, 67, 78, 117, 187, 218, 222, 224, 285, 293], "ζ = 3/2": [66, 72, 83, 91, 97, 142, 213, 216, 226, 229, 257, 287]}, "(ζ, ζ, 0)": {"ζ = 0": [0, 0, 0, 75, 75, 128, 183, 222, 222, 247, 290, 292], "ζ = 1/6*": [54, 71, 81, 86, 106, 111, 204, 213, 225, 253, 263, 286], "ζ = 1/4": [70, 83, 87, 90, 105, 127, 216, 218, 231, 248, 254, 279], "ζ = 1/3*": [82, 84, 84, 93, 119, 120, 222, 223, 224, 253, 255, 276], "ζ = 1/2": [66, 72, 83, 91, 97, 142, 213, 216, 226, 229, 257, 287]}, "(0, 0, ζ)": {"ζ = 0": [0, 0, 0, 75, 75, 142, 183, 183, 222, 222, 290, 301], "ζ = 3/8*": [14, 14, 23, 74, 74, 139, 183, 183, 222, 222, 290, 300], "ζ = 3/4*": [26, 26, 45, 71, 71, 132, 183, 183, 222, 222, 292, 300], "ζ = 9/8*": [36, 36, 64, 67, 67, 122, 183, 183, 222, 222, 294, 298], "ζ = 3/2": [40, 40, 65, 65, 73, 116, 182, 182, 222, 222, 296, 296]}}, "density_of_states": {"bin_width_cm-1": 20, "percent_of_modes": [0, 1, 4, 15, 17, 7, 6, 0, 0, 2, 13, 12, 11, 4, 8]}, "mean_frequency_cm-1": 163, "mean_frequency_by_element_cm-1": {"Rb": 87, "Lu": 104, "S": 231}, "debye_temperature_of_the_mean_frequency_K": 313, "widest_gap_cm-1": 40, "branch_groups": [{"branches": 6, "range_cm-1": [0, 142], "kinetic_energy_percent": {"Rb": 49, "Lu": 45}}, {"branches": 6, "range_cm-1": [182, 301], "kinetic_energy_percent": {"S": 94}}], "zero_point_energy_meV_per_atom": 30.4, "vibrational_free_energy_meV_per_atom": {"50 K": 30, "100 K": 25, "200 K": 4, "298 K": -27, "600 K": -167, "1000 K": -412}, "vibrational_entropy_J_per_K_mol_atoms": {"50 K": 4.6, "100 K": 12.9, "200 K": 26.3, "298 K": 35.4, "600 K": 52.2, "1000 K": 64.8}, "isochoric_heat_capacity_J_per_K_mol_atoms": {"50 K": 8.3, "100 K": 16.0, "200 K": 21.8, "298 K": 23.4, "600 K": 24.6, "1000 K": 24.8}, "isochoric_specific_heat_at_298_K_J_per_g_K": 0.289, "mean_on_site_force_constant_N_per_m": {"Rb": 42, "Lu": 138, "S": 105}, "rms_displacement_along_one_axis_at_298_K_Å": {"Rb": 0.118, "Lu": 0.084, "S": 0.088}, "rms_displacement_along_one_axis_at_0_K_Å": {"Rb": 0.049, "Lu": 0.034, "S": 0.05}, "rms_displacement_by_axis_at_298_K_Å": {"Rb": {"c": 0.105, "perpendicular to c": 0.125}, "Lu": {"c": 0.089, "perpendicular to c": 0.081}, "S": {"c": 0.089, "perpendicular to c": 0.088}}}, "ground_state": {"method": "r²SCAN+rVV10", "program": "dft", "energy_above_hull_meV_per_atom": 0, "magnetic_order": "none"}, "notes_on_the_results": {"notes": ["The zone's boundary is listed only where a wave doubles the cell. The softest mode there has 81% of its kinetic energy on Lu and 19% on S, and moves the atoms mostly perpendicular to c. Lu moves furthest."]}, "run_times": {"this_property": ["r²SCAN+rVV10 single point, 7 runs (4 atoms, 256 k-points): 8 to 21 s each on 4 vCPUs (AMD EPYC), summing to 2.1 min.", "r²SCAN+rVV10 single point, 27 runs: from 9 s (8 atoms, 128 k-points) to 20 s (16 atoms, 64 k-points) on 16 vCPUs (AMD EPYC), summing to 6.9 min.", "r²SCAN DFPT permittivity and Born charges with their ground state (4 atoms, 100 k-points, further k-points of its own for the field's response): 22 s on 4 vCPUs (AMD EPYC).", "phonopy, phonon spectrum and thermal properties from given force constants (4 atoms): 2 s on 4 vCPUs (AMD EPYC).", "phonopy, phonon density of states from given force constants (4 atoms): 2 s on 4 vCPUs (AMD EPYC).", "phonopy, phonon dispersion from given force constants (4 atoms): 2 s on 4 vCPUs (AMD EPYC).", "Together these used 2.0 vCPU-hours."]}}